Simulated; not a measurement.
{"property": "how strain changes a hop's barrier", "host": "bcc W", "formula": "W", "defect": "an interstitial He", "symbol": "He_i", "method": "Plane-wave PAW DFT, in a supercell of 128 sites with 4×4×4 k-points, Methfessel–Paxton smearing of 0.2 eV and the defect's own symmetry, at 0 K and without vibrations, dispersion or spin–orbit coupling. The starts are the lowest form and the highest saddle of the lowest path for long-range travel that a search with elastic bands had found in r²SCAN, without strain and with an older build. PBEsol relaxed the atoms to 0.005 eV/Å without strain, and to 0.01 at each strain of the series. The saddle, to twice those forces, came from a minimum-mode search on 2×2×2 k-points that tested its curvature and order once but not its ends, and was mostly followed by relaxations across that mode and our own Newton steps along it. r²SCAN and RPBE each moved the atoms again, without strain. Each method has its own lattice and elastic constants, and its cutoff's middle is 390 eV in PBEsol, 450 eV in r²SCAN and 390 eV in RPBE. Each relaxed cell was searched for lower electronic states of that symmetry. A strained one starts from the unstrained structure and magnetic order, so another form may come lower under strain. Dipoles come from the stress less the perfect supercell's, averaged over the defect's own symmetry.", "known_error": "This kind missed its check against measurements. The main methods missed five measured migration volumes, all small and four of them in metals, by 93% of their mean size on average, and one in its sign. PBEsol came within 15% on average of ten activation volumes of diffusion in Cu, Ag, Au and Al, but those are mostly the vacancy's formation. Five interstitials' anisotropies at rest in bcc metals came within 4% on average, though four were measured only as one range. No compound or saddle's anisotropy was checked. The k-mesh suits the barrier and the migration volume, in which its error mostly cancels, but is coarse for each state's own relaxation volume and dipole. ", "definitions": "Strain and stress are positive in tension. The conventional cell's a lies along x and its b in the plane of x and y, and tensors are listed as xx, yy, zz, yz, xz and xy. The elastic dipole is minus the formation energy's slope in the strain, with the atoms' chemical potentials fixed. The relaxation volume is that energy's slope in the pressure, where 1 Å³ is 6.24 meV/GPa. It's the crystal's change of volume at a fixed number of sites. An atom's listed neighbours are only its nearest, and may leave out bonds that are over about a tenth longer. The barrier is the saddle's energy over the lowest form's, which needn't lie beside it, and leaves out the defect's formation. The migration dipole is the saddle's less the mean over the lowest form's orientations, and a positive migration volume means that pressure raises the barrier. Under biaxial strain the crystal is a film on the named plane with a free face, and under uniaxial stress a bar along the named direction with free sides, both by linear elasticity. Slopes are for the printed orientation under each equivalent plane or direction. The series takes at each sign the one that lowers the energy most, as if the defect could turn, and does so for the form and the saddle separately, so it gives the easiest copy of this hop, which needn't be enough for long-range travel. The barrier's slopes hold only while a strain splits the lowest form's orientations by less than kT.", "notes": [], "host_crystal": {"space_group": "Im-3m", "a_b_c_Å": {"PBEsol": [3.154, 3.154, 3.154], "r²SCAN": [3.169, 3.169, 3.169], "RPBE": [3.197, 3.197, 3.197]}, "volume_per_atom_Å3": {"PBEsol": 15.69, "r²SCAN": 15.91, "RPBE": 16.34}, "bulk_modulus_GPa": {"PBEsol": 322, "r²SCAN": 319, "RPBE": 293}, "elastic_constants_in_PBEsol_GPa": {"C11": 549, "C12": 209, "C44": 149}}, "lowest_form": {"structure_in_PBEsol": {"point_group_within_0.04_Å": "-42m", "in_words": "One He lies between the sites, with 4 W at 1.91 Å.", "nearest_atoms_Å": ["He 0.00 0.00 0.00", "W 1.71 0.00 0.85", "W -1.71 0.00 0.85", "W 0.00 1.71 -0.85", "W 0.00 -1.71 -0.85"]}, "Bader_charges_and_volumes_in_PBEsol": "He -0.24 e and 3.2 Å³", "elastic_dipole_eV": {"PBEsol": [10.7, 10.7, 10.0, 0.0, 0.0, 0.0], "r²SCAN": [10.8, 10.8, 10.7, 0.0, 0.0, 0.0], "RPBE": [11.0, 11.0, 10.7, 0.0, 0.0, 0.0]}, "relaxation_volume_Å3": {"PBEsol": 5.2, "r²SCAN": 5.4, "RPBE": 6.0}}, "saddle": {"structure_in_PBEsol": {"point_group_within_0.04_Å": "mm2", "in_words": "One He lies between the sites, with 3 W at 1.81 to 1.86 Å.", "nearest_atoms_Å": ["He 0.00 0.00 0.00", "W 1.28 0.00 1.28", "W -0.47 -1.73 -0.47", "W -0.47 1.73 -0.47"]}, "Bader_charges_and_volumes_in_PBEsol": "He -0.23 e and 3.2 Å³", "elastic_dipole_eV": {"PBEsol": [10.5, 12.1, 10.5, 0.0, 1.3, 0.0], "r²SCAN": [10.9, 12.0, 10.9, 0.0, 1.6, 0.0], "RPBE": [11.0, 12.2, 11.0, 0.0, 1.5, 0.0]}, "relaxation_volume_Å3": {"PBEsol": 5.5, "r²SCAN": 5.7, "RPBE": 6.3}}, "hop": {"largest_moves_between_its_ends": "He by (0.8, 0.0, -0.8) Å", "barrier_eV": {"PBEsol": 0.08, "r²SCAN": 0.08, "RPBE": 0.06}, "migration_dipole_eV": {"PBEsol": [0.0, 1.6, 0.0, 0.0, 1.3, 0.0], "r²SCAN": [0.2, 1.3, 0.2, 0.0, 1.6, 0.0], "RPBE": [0.2, 1.3, 0.2, 0.0, 1.5, 0.0]}, "migration_volume_Å3": {"PBEsol": 0.3, "r²SCAN": 0.3, "RPBE": 0.3}, "slopes_of_the_barrier": {"meV_per_%_of_biaxial_strain": {"(1 1 0), (1 -1 0), (0 1 -1), (0 1 1)": {"PBEsol": -2, "r²SCAN": -3, "RPBE": -3}, "(1 0 -1)": {"PBEsol": -40, "r²SCAN": -41, "RPBE": -40}, "(1 0 1)": {"PBEsol": 9, "r²SCAN": 15, "RPBE": 13}}, "meV_per_%_of_strain_under_uniaxial_stress": {"[1 0 0], [0 0 1]": {"PBEsol": 4, "r²SCAN": 2, "RPBE": 2}, "[0 1 0]": {"PBEsol": -16, "r²SCAN": -12, "RPBE": -12}}}, "classical_rates_with_an_assumed_prefactor_of_1e13_per_s": {"at_400_°C": "A method's barrier is under 3 kT, so such a rate doesn't apply."}}, "agreement_of_the_methods": "Each of the defect's volumes and slopes has 3 methods. Of the 5 that aren't close to zero, they agree on every sign, and their range is a median 13% of the largest size.", "series_in_PBEsol": {"hydrostatic_pressure": {"volume_change_%": [-1.5, 0.0, 1.5], "pressure_GPa": [5.0, 0.0, -4.67], "lowest_form": {"mean_distance_from_He_to_its_4_nearest_W_Å": [1.897, 1.91, 1.924]}, "saddle": {"mean_distance_from_He_to_its_3_nearest_W_Å": [1.829, 1.841, 1.853]}, "barrier_eV": [0.085, 0.077, 0.069]}, "biaxial_strain_on_(1 1 0)_unless_another_is_named": {"strain_%": [-2.0, -1.0, 0.0, 1.0, 2.0], "stress_GPa": [-12.59, -5.97, 0.0, 5.35, 10.14], "volume_change_per_unit_strain": 1.17, "lowest_form": {"plane": ["(1 1 0)", "(1 1 0)", null, "(1 0 -1)", "(1 0 -1)"], "mean_distance_from_He_to_its_4_nearest_W_Å": [1.897, 1.903, 1.91, 1.923, 1.939]}, "saddle": {"plane": ["(1 0 1)", "(1 0 1)", null, "(1 0 -1)", "(1 0 -1)"], "mean_distance_from_He_to_its_3_nearest_W_Å": [1.824, 1.831, 1.841, 1.861, 1.883]}, "barrier_eV": [0.059, 0.071, 0.077, 0.045, 0.022]}, "uniaxial_stress_along_[1 0 0]_unless_another_is_named": {"strain_%": [-1.0, 0.0, 1.0], "stress_GPa": [-4.45, 0.0, 4.21], "volume_change_per_unit_strain": 0.45, "lowest_form": {"direction": ["[0 0 1]", null, "[1 0 0]"], "mean_distance_from_He_to_its_4_nearest_W_Å": [1.91, 1.91, 1.917]}, "saddle": {"direction": ["[1 0 0]", null, "[0 1 0]"], "mean_distance_from_He_to_its_3_nearest_W_Å": [1.843, 1.841, 1.855]}, "barrier_eV": [0.077, 0.077, 0.064]}}, "run_times": ["PBEsol relaxation and search for lower states of the perfect supercell, in the DFT code (128 atoms): 61 s on 32 vCPUs (AMD EPYC).", "PBEsol relaxation and search for lower states, in the DFT code (129 atoms): 358 s on 32 vCPUs (AMD EPYC 9755).", "PBEsol relaxations and searches for lower states under strain of the perfect supercell, in the DFT code, 7 runs (128 atoms): 158 to 885 s each on 32 vCPUs (AMD EPYC, Intel Xeon).", "PBEsol relaxations and searches for lower states under strain, in the DFT code, 3 runs (129 atoms): 863 to 4,886 s each on 32 vCPUs (AMD EPYC 9755, Intel Xeon).", "PBEsol saddle search, in the DFT code (129 atoms): 1,355 s on 32 vCPUs (AMD EPYC 9755).", "PBEsol saddle search and search for lower states, in the DFT code (129 atoms): 509 s on 32 vCPUs (Intel Xeon).", "PBEsol saddle searches and searches for lower states under strain, in the DFT code, 3 runs (129 atoms): 1,943 to 3,239 s each on 32 vCPUs (AMD EPYC, Intel Xeon).", "r²SCAN relaxation and search for lower states of the perfect supercell, in the DFT code (128 atoms): 78 s on 32 vCPUs (AMD EPYC).", "r²SCAN relaxation and search for lower states, in the DFT code (129 atoms): 522 s on 32 vCPUs (Intel Xeon).", "r²SCAN saddle search and search for lower states, in the DFT code (129 atoms): 605 s on 32 vCPUs (AMD EPYC).", "RPBE relaxation and search for lower states of the perfect supercell, in the DFT code (128 atoms): 65 s on 32 vCPUs (AMD EPYC).", "RPBE relaxation and search for lower states, in the DFT code (129 atoms): 317 s on 32 vCPUs (AMD EPYC).", "RPBE saddle search and search for lower states, in the DFT code (129 atoms): 347 s on 32 vCPUs (AMD EPYC)."]}